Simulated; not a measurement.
{"material": "amorphous SiO₂/largely crystalline HfO₂ with an oxide layer of 75% P and 25% Al", "family": "dipole layers between amorphous silica and largely crystalline hafnia", "design": {"dopant": "P", "codopant": "Al", "share": 25}, "added_cations_1e14_per_cm2": {"Al": 1.81, "P": 5.44}, "method": "Learned potentials made this structure. NEP89 quenched the two films, and PET-MAD relaxed them, and then, with every mass set to 25 u, melted the middle of the stack at 5000 K, held it at 3200 K for 4.5 ps, cooled it to 1400 K in 9 ps and then to 100 K, and relaxed it. r²SCAN at 500 eV (PAW, Γ point, dipole correction) then relaxed it for up to 12 steps, towards 0.12 eV/Å. Atoms tagged 0 stayed where the potentials put them, and those tagged 2 moved as one body. The undoped stacks' and crystalline oxides' values were calculated beforehand in the DFT code, with the same PAW files. A threshold shift is the vacuum step of a blank, which is the same stack with a layer of HfO₂, less this stack's. In trials with P alone, no chain of bonds joined the silica to the hafnia in 3 of 16 cells. The shift of such a cell is that of two separate faces with the oxide between them, and not of a bonded gate stack.", "check_against_measurements": "This method missed its check: for six elements, differences between mean shifts were 0.32 V off, where 0.25 was allowed and predicting no change gives 0.44. That supports a large change's direction, and not its size. The other quantities are unchecked. Measured with Al alone, in other stacks: +40 mV for each 10¹⁴/cm² (Suarez-Segovia et al., IEEE Electron Device Letters), and +0.12 V for 0.56 nm of its oxide (Zheng et al., IEEE Transactions on Electron Devices, 2022). No measured shift was compared for P.", "limits": "There is no silicon channel, gate metal or fixed charge, and the layer was put at the interface by hand. The potentials have no explicit long-range electrostatics. PET-MAD's energies favour large dipoles more than r²SCAN's do, so it probably exaggerates differences between layers. The slab's free faces can set its gap. The melt's height is fixed by an assumed volume for each oxide, which the added thickness mostly repeats.", "note": "This is one small glass. Its step scatters from glass to glass by 0.6 to 1.2 V, depending on the layer, so only the mean of many is a prediction. A state's shares are as the DFT code divides it among the atoms, and another division would give other shares.", "zero_of_the_shifts": "The blank only adds HfO₂ to HfO₂, which should shift nothing, yet its vacuum step lies 0.26 ± 0.05 V from that of the stack with no layer, for an unknown cause. So the zero of these shifts is unsure by about that much, and those from the blank were mostly more negative than the measured ones.", "threshold_shift_of_all_cells_V": {"mean": -0.291, "standard_error": 0.093, "cells": 126, "mean_from_the_stack_with_no_layer": -0.027}, "r2SCAN": {"vacuum_step_hafnia_less_silica_eV": -0.597, "slab_gap_eV": 4.14, "highest_filled_state_shares": {"Si": 0.0, "O": 0.95, "Hf": 0.04, "P": 0.0, "Al": 0.0}, "lowest_empty_state_shares": {"Si": 0.0, "O": 0.44, "Hf": 0.55, "P": 0.01, "Al": 0.0}, "threshold_shift_V": -1.424, "largest_force_left_eV_per_angstrom": 0.119, "dopants": {"Al": {"effective_coordination_number": 3.96, "oxygen_bond_angstrom": 1.787, "share_of_its_oxygens_on_Si": 0.0, "share_of_its_oxygens_on_Hf": 0.62}, "P": {"effective_coordination_number": 3.89, "oxygen_bond_angstrom": 1.537, "share_of_its_oxygens_on_Si": 0.22, "share_of_its_oxygens_on_Hf": 0.57}}, "Si_O_Si_bridges": 43, "oxygens_on_one_Si": 10, "O_O_bonds": 0}, "structure_from_the_learned_potentials": {"cell_angstrom": [10.5, 10.5, 30.0], "elements": "Si O O Si O O Si O O O O O O O O O O O Si Si O Si O O O O Si Si O O Si O O Si Si O Si O Si Si O O O O Si Si O O O O O O O Si Si O O O Si Si Si O O Si O O O Si O O O Si O Hf Hf O Hf O O O Hf O O Hf O O O O O O Hf Hf Hf O O O O Hf O Hf Hf O O Hf Hf O O Hf O Hf Hf O Hf O Hf O Hf O O O O O Hf O O Hf O O O Hf O O O O O O O O O O O Hf O Hf O P O O O O O O O Al O O P O O P P O O P O O O P O Al", "tags": "11011001011100100110111101100100010001010000011110010010001101101000101011122212211221222112121122221112122112222112111122112212112121122122111211111111111111111111111111", "positions_angstrom": [[5.89, 9.281, 14.401], [3.574, 6.807, 9.805], [6.627, 9.704, 5.498], [10.116, 0.847, 11.388], [5.485, 5.386, 11.768], [6.718, 4.893, 7.692], [4.509, 2.993, 8.405], [5.875, 2.933, 9.268], [7.6, 8.615, 7.79], [3.45, 0.85, 12.782], [5.154, 2.648, 13.377], [7.522, 9.392, 10.549], [5.556, 5.339, 5.355], [1.045, 4.351, 6.016], [3.899, 9.554, 9.87], [8.348, 3.036, 8.355], [1.243, 9.675, 5.629], [7.562, 4.642, 10.282], [1.098, 5.162, 12.11], [0.204, 8.68, 6.406], [4.894, 8.068, 14.332], [8.064, 9.552, 12.085], [0.832, 1.037, 12.484], [9.313, 7.783, 9.694], [4.457, 6.346, 7.474], [8.745, 0.525, 12.186], [3.101, 8.224, 10.473], [7.862, 9.688, 6.575], [9.864, 2.401, 6.318], [1.004, 4.358, 10.722], [4.021, 10.445, 8.515], [7.293, 3.114, 5.907], [2.915, 6.08, 5.382], [0.897, 2.935, 9.956], [3.371, 5.82, 8.537], [4.822, 3.277, 6.826], [7.117, 3.914, 8.936], [0.109, 6.44, 11.942], [1.555, 5.878, 6.271], [6.866, 5.876, 11.07], [3.652, 4.265, 8.955], [3.831, 10.454, 5.394], [1.917, 5.953, 7.852], [3.85, 1.557, 8.604], [6.113, 4.17, 6.353], [2.229, 1.774, 12.12], [6.759, 7.044, 9.922], [7.885, 6.287, 12.257], [6.885, 9.348, 13.155], [1.891, 1.73, 6.247], [5.171, 9.845, 7.533], [2.131, 1.988, 10.506], [8.015, 0.734, 7.064], [0.844, 2.901, 6.752], [9.289, 6.892, 12.756], [9.223, 9.119, 5.897], [2.683, 10.059, 7.679], [0.941, 3.118, 8.365], [0.134, 8.746, 9.583], [7.759, 8.228, 9.403], [2.395, 0.167, 6.192], [2.595, 5.728, 12.43], [9.202, 8.49, 12.582], [8.362, 2.306, 6.884], [1.513, 8.209, 10.166], [4.749, 7.971, 5.476], [0.517, 7.113, 6.014], [4.431, 6.442, 5.86], [10.36, 10.15, 10.337], [0.293, 8.938, 8.012], [10.049, 2.211, 10.51], [5.069, 9.499, 5.934], [1.443, 6.275, 14.951], [9.221, 2.181, 20.297], [6.492, 9.171, 20.52], [3.72, 9.143, 22.826], [4.837, 7.394, 23.114], [6.202, 0.392, 24.587], [3.653, 10.101, 17.017], [3.718, 5.648, 22.826], [4.835, 0.393, 23.112], [7.524, 5.349, 18.632], [6.39, 9.214, 18.411], [7.5, 9.137, 24.215], [3.72, 2.145, 22.824], [3.518, 7.026, 17.168], [8.97, 5.64, 22.826], [6.246, 2.137, 22.628], [8.645, 0.387, 24.637], [3.587, 4.012, 17.312], [0.56, 5.538, 20.33], [2.252, 9.142, 24.219], [3.845, 4.127, 19.299], [3.396, 3.895, 24.638], [3.597, 1.897, 15.149], [7.593, 3.48, 20.636], [8.644, 3.886, 24.636], [4.834, 3.896, 23.112], [8.649, 7.389, 24.643], [7.497, 2.137, 24.213], [3.086, 7.387, 13.814], [9.026, 7.818, 17.0], [4.145, 1.868, 19.255], [2.249, 2.144, 24.214], [4.19, 4.471, 12.954], [0.953, 3.894, 24.588], [8.971, 9.137, 22.826], [0.688, 9.297, 20.423], [7.302, 7.337, 20.674], [10.089, 7.389, 23.118], [10.085, 3.889, 23.113], [1.0, 9.132, 22.635], [7.5, 5.638, 24.215], [9.756, 2.597, 18.519], [3.647, 7.275, 19.258], [3.401, 7.396, 24.645], [6.07, 2.047, 20.479], [0.03, 7.403, 20.947], [10.372, 4.513, 15.915], [0.465, 4.47, 13.493], [6.248, 9.135, 22.631], [6.208, 7.389, 24.588], [2.222, 8.809, 16.804], [5.033, 3.873, 20.978], [6.203, 3.892, 24.586], [2.249, 5.644, 24.218], [2.009, 8.459, 19.008], [0.996, 2.137, 22.63], [10.402, 5.274, 18.568], [4.062, 1.493, 17.09], [6.247, 5.639, 22.63], [4.749, 8.093, 20.659], [0.997, 5.638, 22.632], [10.165, 3.904, 21.033], [7.587, 0.798, 20.146], [3.395, 0.395, 24.637], [8.969, 2.136, 22.822], [5.953, 3.369, 18.417], [0.958, 7.388, 24.594], [0.954, 0.394, 24.588], [10.155, 0.447, 21.005], [6.724, 5.449, 20.49], [2.566, 5.685, 19.867], [10.085, 0.388, 23.113], [6.073, 0.859, 17.144], [0.222, 5.403, 14.758], [5.219, 0.293, 21.042], [2.176, 1.516, 17.982], [5.931, 5.183, 16.656], [5.056, 5.794, 19.308], [4.044, 5.496, 14.641], [0.35, 9.601, 16.925], [8.383, 10.287, 17.247], [4.195, 5.458, 16.431], [5.262, 0.307, 14.359], [2.622, 3.212, 12.705], [4.366, 1.451, 13.898], [2.209, 0.389, 20.266], [7.995, 3.772, 16.864], [6.843, 4.411, 17.616], [9.519, 9.084, 17.537], [6.602, 9.245, 15.881], [3.302, 8.263, 12.06], [2.522, 1.615, 19.475], [2.251, 8.767, 14.878], [9.692, 9.219, 19.066], [9.513, 6.324, 14.3], [6.835, 10.031, 17.203], [2.177, 3.002, 20.027], [9.669, 4.063, 17.531]]}, "structure_after_r2SCAN": {"cell_angstrom": [10.5, 10.5, 30.0], "elements": "Si O O Si O O Si O O O O O O O O O O O Si Si O Si O O O O Si Si O O Si O O Si Si O Si O Si Si O O O O Si Si O O O O O O O Si Si O O O Si Si Si O O Si O O O Si O O O Si O Hf Hf O Hf O O O Hf O O Hf O O O O O O Hf Hf Hf O O O O Hf O Hf Hf O O Hf Hf O O Hf O Hf Hf O Hf O Hf O Hf O O O O O Hf O O Hf O O O Hf O O O O O O O O O O O Hf O Hf O P O O O O O O O Al O O P O O P P O O P O O O P O Al", "tags": "11011001011100100110111101100100010001010000011110010010001101101000101011122212211221222112121122221112122112222112111122112212112121122122111211111111111111111111111111", "positions_angstrom": [[5.822, 9.528, 14.329], [3.541, 6.83, 9.786], [6.627, 9.704, 5.498], [10.075, 0.937, 11.369], [5.437, 5.487, 11.658], [6.718, 4.893, 7.692], [4.509, 2.993, 8.405], [5.874, 2.938, 9.266], [7.6, 8.615, 7.79], [3.419, 1.009, 12.738], [5.169, 2.847, 13.048], [7.473, 9.477, 10.487], [5.556, 5.339, 5.355], [1.045, 4.351, 6.016], [3.923, 9.563, 9.855], [8.348, 3.036, 8.355], [1.243, 9.675, 5.629], [7.558, 4.677, 10.265], [1.032, 5.306, 12.016], [0.204, 8.68, 6.406], [4.754, 8.381, 14.382], [7.986, 9.659, 12.03], [0.782, 1.143, 12.471], [9.305, 7.869, 9.722], [4.457, 6.346, 7.474], [8.682, 0.623, 12.127], [3.102, 8.258, 10.447], [7.862, 9.688, 6.575], [9.864, 2.401, 6.318], [0.947, 4.478, 10.642], [4.021, 10.445, 8.515], [7.293, 3.114, 5.907], [2.915, 6.08, 5.382], [0.857, 3.017, 9.951], [3.371, 5.82, 8.537], [4.822, 3.277, 6.826], [7.117, 3.914, 8.936], [0.03, 6.573, 11.86], [1.555, 5.878, 6.271], [6.852, 5.928, 11.02], [3.652, 4.265, 8.955], [3.831, 10.454, 5.394], [1.917, 5.953, 7.852], [3.85, 1.557, 8.604], [6.113, 4.17, 6.353], [2.17, 1.904, 12.113], [6.759, 7.087, 9.873], [7.836, 6.366, 12.222], [6.773, 9.434, 13.048], [1.891, 1.73, 6.247], [5.171, 9.845, 7.533], [2.092, 2.082, 10.496], [8.015, 0.734, 7.064], [0.844, 2.901, 6.752], [9.225, 7.011, 12.705], [9.223, 9.119, 5.897], [2.683, 10.059, 7.679], [0.941, 3.118, 8.365], [0.128, 8.821, 9.593], [7.753, 8.28, 9.396], [2.395, 0.167, 6.192], [2.522, 5.882, 12.322], [9.121, 8.607, 12.544], [8.362, 2.306, 6.884], [1.508, 8.294, 10.183], [4.749, 7.971, 5.476], [0.517, 7.113, 6.014], [4.431, 6.442, 5.86], [10.352, 10.248, 10.306], [0.293, 8.938, 8.012], [10.006, 2.31, 10.507], [5.069, 9.499, 5.934], [1.432, 6.414, 14.812], [9.193, 2.619, 20.171], [6.477, 9.62, 20.368], [3.693, 9.599, 22.643], [4.811, 7.85, 22.932], [6.176, 0.848, 24.404], [3.574, 10.542, 16.718], [3.692, 6.104, 22.644], [4.808, 0.849, 22.929], [7.501, 5.785, 18.462], [6.335, 9.627, 18.264], [7.474, 9.593, 24.033], [3.693, 2.601, 22.642], [3.471, 7.415, 16.977], [8.944, 6.096, 22.644], [6.22, 2.593, 22.446], [8.618, 0.843, 24.455], [3.573, 4.407, 17.145], [0.542, 5.985, 20.147], [2.226, 9.598, 24.037], [3.819, 4.567, 19.132], [3.369, 4.351, 24.456], [3.724, 2.297, 14.96], [7.561, 3.927, 20.471], [8.618, 4.342, 24.454], [4.808, 4.352, 22.93], [8.623, 7.845, 24.461], [7.471, 2.593, 24.03], [3.013, 7.582, 13.772], [8.972, 8.233, 16.852], [4.099, 2.308, 19.083], [2.223, 2.6, 24.032], [4.112, 4.661, 12.852], [0.927, 4.35, 24.406], [8.945, 9.593, 22.643], [0.661, 9.741, 20.242], [7.279, 7.783, 20.505], [10.062, 7.845, 22.935], [10.058, 4.345, 22.93], [0.974, 9.588, 22.452], [7.474, 6.094, 24.033], [9.752, 2.968, 18.395], [3.637, 7.715, 19.079], [3.375, 7.852, 24.463], [6.045, 2.492, 20.305], [0.019, 7.85, 20.761], [10.408, 4.666, 15.817], [0.402, 4.608, 13.391], [6.222, 9.591, 22.448], [6.181, 7.845, 24.406], [2.165, 9.208, 16.634], [5.004, 4.33, 20.794], [6.177, 4.348, 24.404], [2.223, 6.1, 24.036], [2.0, 8.905, 18.811], [0.97, 2.593, 22.448], [10.384, 5.685, 18.392], [4.036, 1.913, 16.923], [6.221, 6.095, 22.448], [4.724, 8.513, 20.497], [0.971, 6.094, 22.45], [10.136, 4.364, 20.852], [7.552, 1.236, 19.981], [3.369, 0.851, 24.454], [8.943, 2.592, 22.64], [5.935, 3.79, 18.258], [0.932, 7.844, 24.411], [0.928, 0.85, 24.405], [10.12, 0.872, 20.829], [6.691, 5.898, 20.311], [2.546, 6.138, 19.687], [10.059, 0.844, 22.93], [6.03, 1.244, 16.965], [0.208, 5.548, 14.651], [5.183, 0.738, 20.853], [2.143, 1.929, 17.795], [5.929, 5.586, 16.48], [5.029, 6.234, 19.095], [4.046, 5.749, 14.501], [0.297, 10.011, 16.725], [8.339, 10.703, 17.084], [4.194, 5.844, 16.287], [5.331, 0.602, 14.204], [2.547, 3.36, 12.661], [4.415, 1.711, 13.72], [2.165, 0.845, 20.088], [7.983, 4.171, 16.728], [6.831, 4.83, 17.461], [9.478, 9.504, 17.363], [6.591, 9.58, 15.768], [3.351, 8.353, 12.014], [2.477, 2.063, 19.287], [2.073, 8.969, 14.72], [9.672, 9.658, 18.883], [9.486, 6.466, 14.245], [6.798, 10.423, 17.053], [2.126, 3.452, 19.82], [9.65, 4.419, 17.422]]}, "run_times": ["melt and quench of 2 cells with the learned potential PET-MAD, 64 runs (170 atoms): 2,314 to 6,516 s each on 4 vCPUs (AMD EPYC, Intel Xeon).", "r²SCAN relaxation, 128 runs (170 atoms): 113 to 1,440 s each on 16 vCPUs (AMD EPYC, Intel Xeon).", "HSE06 single point, 3 runs (170 atoms): 576 to 967 s each on 16 vCPUs (AMD EPYC, Intel Xeon)."]}